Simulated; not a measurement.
{"material": "amorphous SiO₂/largely crystalline HfO₂ with an oxide layer of 75% Y and 25% Mo", "family": "dipole layers between amorphous silica and largely crystalline hafnia", "design": {"dopant": "Y", "codopant": "Mo", "share": 25}, "added_cations_1e14_per_cm2": {"Mo": 1.81, "Y": 5.44}, "method": "Learned potentials made this structure. NEP89 quenched the two films, and PET-MAD relaxed them, and then, with every mass set to 25 u, melted the middle of the stack at 5000 K, held it at 3200 K for 4.5 ps, cooled it to 1400 K in 9 ps and then to 100 K, and relaxed it. r²SCAN at 500 eV (PAW, Γ point, dipole correction) then relaxed it for up to 12 steps, towards 0.12 eV/Å. Atoms tagged 0 stayed where the potentials put them, and those tagged 2 moved as one body. The undoped stacks' and crystalline oxides' values were calculated beforehand in the DFT code, with the same PAW files. A threshold shift is the vacuum step of a blank, which is the same stack with a layer of HfO₂, less this stack's.", "check_against_measurements": "This method missed its check: for six elements, differences between mean shifts were 0.32 V off, where 0.25 was allowed and predicting no change gives 0.44. That supports a large change's direction, and not its size. The other quantities are unchecked. No measured shift was compared for Mo. Measured with Y alone, in other stacks: −0.14 V for 0.1 nm of its oxide, and −0.22 V for 0.7 nm (Zheng et al., IEEE Transactions on Electron Devices, 2022).", "limits": "There is no silicon channel, gate metal or fixed charge, and the layer was put at the interface by hand. The potentials have no explicit long-range electrostatics. PET-MAD's energies favour large dipoles more than r²SCAN's do, so it probably exaggerates differences between layers. The slab's free faces can set its gap. The melt's height is fixed by an assumed volume for each oxide, which the added thickness mostly repeats.", "note": "This is one small glass. Its step scatters from glass to glass by 0.6 to 1.2 V, depending on the layer, so only the mean of many is a prediction. A state's shares are as the DFT code divides it among the atoms, and another division would give other shares.", "zero_of_the_shifts": "The blank only adds HfO₂ to HfO₂, which should shift nothing, yet its vacuum step lies 0.26 ± 0.05 V from that of the stack with no layer, for an unknown cause. So the zero of these shifts is unsure by about that much, and those from the blank were mostly more negative than the measured ones.", "threshold_shift_of_all_cells_V": {"mean": -0.419, "standard_error": 0.08, "cells": 128, "mean_from_the_stack_with_no_layer": -0.154}, "r2SCAN": {"vacuum_step_hafnia_less_silica_eV": -2.243, "slab_gap_eV": 2.917, "highest_filled_state_shares": {"O": 0.95, "Si": 0.02, "Hf": 0.0, "Mo": 0.0, "Y": 0.03}, "lowest_empty_state_shares": {"O": 0.39, "Si": 0.0, "Hf": 0.01, "Mo": 0.57, "Y": 0.03}, "threshold_shift_V": 0.948, "largest_force_left_eV_per_angstrom": 0.1, "dopants": {"Mo": {"effective_coordination_number": 4.12, "oxygen_bond_angstrom": 1.782, "share_of_its_oxygens_on_Si": 0.22, "share_of_its_oxygens_on_Hf": 0.11}, "Y": {"effective_coordination_number": 5.38, "oxygen_bond_angstrom": 2.266, "share_of_its_oxygens_on_Si": 0.48, "share_of_its_oxygens_on_Hf": 0.41}}, "Si_O_Si_bridges": 41, "oxygens_on_one_Si": 14, "O_O_bonds": 0}, "structure_from_the_learned_potentials": {"cell_angstrom": [10.5, 10.5, 30.0], "elements": "O O Si O O O O Si O O O Si O O O Si O Si Si O O O O O O O Si O Si Si O O O Si O O Si O Si O Si O O O O Si O O Si O Si O O O O Si O O Si O O Si Si O O Si Si O Si Si O O O O Hf O O O O O O O O O Hf Hf O Hf Hf O O Hf O Hf O O O Hf O Hf Hf O O O O O O Hf Hf O O O Hf Hf O O Hf O Hf O O Hf O O O Hf O O O O Hf Hf O Hf O O O Hf O O O O Hf Hf Mo O O Y O O O O Y O O O Mo O O O O Y Y O Y O Y", "tags": "10001001100001100100101100100110101011111001100111110011100001001111001122121112221222121112211211212121222122111212121122221221111222112111212111111111111111111111111", "positions_angstrom": [[6.456, 8.986, 10.098], [10.329, 9.98, 5.696], [3.38, 1.358, 6.399], [6.757, 5.049, 8.593], [0.822, 9.678, 10.172], [6.169, 8.656, 5.895], [4.841, 9.188, 8.078], [3.738, 0.526, 11.619], [3.127, 4.745, 13.107], [3.032, 5.545, 5.47], [8.821, 7.913, 5.772], [7.364, 7.682, 6.439], [7.902, 3.769, 6.624], [8.51, 7.246, 10.483], [7.182, 4.857, 15.72], [0.332, 0.782, 6.514], [10.494, 8.426, 7.804], [4.43, 2.014, 9.295], [10.331, 9.633, 8.893], [9.469, 2.91, 8.62], [9.631, 4.014, 11.042], [4.723, 3.605, 9.22], [5.194, 5.137, 11.272], [5.705, 0.971, 9.238], [10.488, 4.592, 6.916], [1.016, 7.548, 5.505], [10.461, 3.242, 9.865], [3.54, 8.05, 6.133], [9.413, 3.357, 7.059], [4.716, 4.952, 12.85], [10.346, 1.752, 14.4], [0.295, 0.471, 8.118], [0.622, 1.906, 10.495], [10.304, 8.426, 6.174], [4.02, 9.937, 10.433], [1.853, 0.997, 6.078], [0.856, 0.433, 11.207], [8.452, 2.076, 12.491], [4.359, 2.039, 16.893], [5.084, 3.432, 16.362], [9.391, 1.021, 13.323], [9.912, 2.078, 6.192], [6.963, 6.157, 6.135], [8.402, 4.642, 13.085], [0.956, 4.445, 9.384], [3.625, 4.202, 6.237], [1.872, 6.428, 7.636], [2.192, 0.398, 12.092], [7.834, 8.341, 9.541], [3.762, 1.926, 10.768], [5.954, 4.409, 9.952], [10.155, 0.14, 12.229], [3.558, 1.579, 8.006], [3.666, 2.724, 5.547], [7.172, 2.325, 15.116], [5.294, 9.882, 9.456], [4.748, 0.434, 12.838], [4.324, 0.111, 5.932], [2.386, 6.914, 6.152], [5.187, 4.408, 6.604], [7.48, 7.823, 8.038], [1.86, 5.453, 13.94], [4.714, 9.126, 6.476], [2.556, 3.998, 7.46], [1.026, 6.322, 12.882], [8.284, 3.556, 11.89], [6.23, 3.626, 15.181], [10.361, 9.713, 15.698], [6.7, 4.818, 6.981], [1.29, 4.928, 7.872], [0.743, 4.598, 14.797], [8.807, 9.652, 9.375], [6.267, 5.71, 24.465], [1.017, 8.464, 22.704], [2.635, 3.284, 19.141], [1.008, 5.736, 22.513], [9.607, 4.925, 17.107], [7.62, 4.648, 18.682], [3.973, 6.868, 18.58], [4.521, 8.466, 22.693], [4.519, 0.491, 22.508], [6.267, 0.46, 24.46], [1.463, 10.307, 18.536], [2.764, 5.711, 24.459], [9.769, 9.584, 23.002], [8.015, 1.747, 24.098], [2.67, 4.549, 20.843], [8.016, 6.996, 24.095], [1.139, 0.587, 20.341], [3.02, 1.751, 20.349], [8.271, 2.282, 19.354], [4.517, 1.748, 24.091], [4.515, 3.214, 22.702], [4.576, 0.426, 20.305], [1.238, 4.736, 18.623], [9.766, 8.148, 24.53], [6.232, 7.294, 17.255], [7.942, 0.494, 20.323], [6.264, 8.151, 24.517], [4.375, 5.905, 20.312], [4.516, 7.001, 24.086], [6.161, 1.724, 20.663], [6.264, 2.901, 24.526], [6.282, 4.493, 20.878], [1.012, 3.212, 22.702], [9.764, 5.707, 24.465], [8.023, 8.461, 22.704], [7.898, 6.153, 17.155], [9.762, 4.33, 22.995], [9.763, 2.899, 24.522], [6.291, 9.707, 20.876], [8.206, 7.168, 18.989], [7.815, 5.838, 20.399], [2.763, 4.332, 22.995], [4.473, 0.875, 15.852], [2.77, 8.15, 24.516], [2.587, 8.442, 19.012], [9.77, 0.458, 24.474], [9.762, 3.513, 18.615], [2.743, 7.101, 20.715], [2.764, 2.9, 24.522], [2.77, 9.583, 22.991], [8.022, 0.485, 22.517], [4.518, 5.736, 22.509], [7.284, 9.148, 15.766], [1.015, 1.747, 24.094], [2.771, 0.459, 24.459], [3.704, 8.055, 12.062], [9.296, 7.341, 16.267], [5.053, 1.719, 18.375], [6.267, 3.146, 19.297], [6.267, 4.332, 22.996], [8.013, 3.207, 22.702], [1.014, 6.998, 24.094], [9.717, 4.919, 20.615], [0.686, 2.423, 19.623], [8.014, 5.735, 22.513], [1.11, 5.908, 20.365], [4.479, 4.223, 19.058], [2.741, 9.784, 20.828], [1.012, 0.489, 22.513], [9.802, 10.256, 20.784], [6.273, 9.583, 22.991], [6.377, 8.455, 18.953], [8.888, 8.874, 15.114], [10.106, 2.342, 17.061], [7.605, 9.957, 18.708], [4.148, 7.234, 16.334], [5.537, 3.825, 13.704], [2.773, 2.364, 17.27], [9.007, 7.877, 13.672], [4.519, 8.826, 14.839], [1.043, 0.865, 16.518], [7.091, 3.584, 10.788], [8.369, 0.015, 14.06], [6.094, 7.022, 20.433], [4.931, 8.104, 13.225], [2.34, 8.153, 17.036], [4.541, 9.447, 18.888], [0.806, 7.321, 19.024], [6.439, 8.836, 12.817], [0.847, 6.44, 16.814], [9.554, 6.364, 12.137], [2.553, 6.227, 15.234], [6.096, 0.294, 14.497], [5.184, 6.306, 13.7], [9.364, 3.585, 15.185]]}, "structure_after_r2SCAN": {"cell_angstrom": [10.5, 10.5, 30.0], "elements": "O O Si O O O O Si O O O Si O O O Si O Si Si O O O O O O O Si O Si Si O O O Si O O Si O Si O Si O O O O Si O O Si O Si O O O O Si O O Si O O Si Si O O Si Si O Si Si O O O O Hf O O O O O O O O O Hf Hf O Hf Hf O O Hf O Hf O O O Hf O Hf Hf O O O O O O Hf Hf O O O Hf Hf O O Hf O Hf O O Hf O O O Hf O O O O Hf Hf O Hf O O O Hf O O O O Hf Hf Mo O O Y O O O O Y O O O Mo O O O O Y Y O Y O Y", "tags": "10001001100001100100101100100110101011111001100111110011100001001111001122121112221222121112211211212121222122111212121122221221111222112111212111111111111111111111111", "positions_angstrom": [[6.446, 9.012, 10.089], [10.329, 9.98, 5.696], [3.38, 1.358, 6.399], [6.757, 5.049, 8.593], [0.823, 9.662, 10.167], [6.169, 8.656, 5.895], [4.841, 9.188, 8.078], [3.637, 0.63, 11.566], [2.877, 4.679, 12.957], [3.032, 5.545, 5.47], [8.821, 7.913, 5.772], [7.364, 7.682, 6.439], [7.902, 3.769, 6.624], [8.471, 7.24, 10.442], [6.759, 4.77, 15.554], [0.332, 0.782, 6.514], [10.494, 8.426, 7.804], [4.394, 2.035, 9.282], [10.331, 9.633, 8.893], [9.469, 2.91, 8.62], [9.576, 3.989, 11.029], [4.723, 3.605, 9.22], [5.121, 5.104, 11.242], [5.663, 0.991, 9.294], [10.488, 4.592, 6.916], [1.016, 7.548, 5.505], [10.449, 3.232, 9.864], [3.54, 8.05, 6.133], [9.413, 3.357, 7.059], [4.482, 4.862, 12.754], [10.079, 1.621, 14.365], [0.295, 0.471, 8.118], [0.555, 1.888, 10.523], [10.304, 8.426, 6.174], [4.009, 9.958, 10.485], [1.853, 0.997, 6.078], [0.793, 0.408, 11.21], [8.35, 2.044, 12.414], [3.926, 1.849, 16.712], [4.786, 3.205, 16.286], [9.191, 0.911, 13.223], [9.912, 2.078, 6.192], [6.963, 6.157, 6.135], [8.206, 4.606, 12.995], [0.944, 4.438, 9.39], [3.625, 4.202, 6.237], [1.872, 6.428, 7.636], [2.125, 0.386, 12.1], [7.816, 8.366, 9.524], [3.55, 1.97, 10.652], [5.922, 4.422, 9.922], [10.065, 0.067, 12.189], [3.558, 1.579, 8.006], [3.666, 2.724, 5.547], [6.897, 2.229, 14.978], [5.263, 9.894, 9.47], [4.676, 0.767, 12.734], [4.324, 0.111, 5.932], [2.386, 6.914, 6.152], [5.187, 4.408, 6.604], [7.48, 7.823, 8.038], [1.616, 5.375, 13.808], [4.714, 9.126, 6.476], [2.556, 3.998, 7.46], [0.939, 6.439, 12.82], [8.192, 3.518, 11.812], [5.89, 3.478, 15.074], [9.981, 9.555, 15.509], [6.7, 4.818, 6.981], [1.29, 4.928, 7.872], [0.38, 4.534, 14.501], [8.806, 9.665, 9.375], [5.683, 5.643, 24.212], [0.433, 8.397, 22.451], [2.097, 3.177, 18.882], [0.425, 5.67, 22.26], [9.126, 4.851, 16.9], [7.076, 4.597, 18.442], [3.386, 6.774, 18.328], [3.937, 8.399, 22.439], [3.936, 0.424, 22.254], [5.683, 0.393, 24.207], [0.896, 10.219, 18.334], [2.181, 5.645, 24.206], [9.186, 9.517, 22.749], [7.431, 1.68, 23.844], [2.108, 4.454, 20.593], [7.432, 6.929, 23.841], [0.566, 0.521, 20.109], [2.446, 1.661, 20.114], [7.701, 2.209, 19.09], [3.933, 1.682, 23.838], [3.932, 3.148, 22.449], [4.018, 0.356, 20.057], [0.725, 4.639, 18.381], [9.183, 8.082, 24.276], [5.718, 7.228, 17.044], [7.373, 0.439, 20.07], [5.681, 8.085, 24.263], [3.806, 5.821, 20.048], [3.933, 6.934, 23.833], [5.61, 1.666, 20.444], [5.681, 2.834, 24.273], [5.714, 4.416, 20.624], [0.429, 3.145, 22.448], [9.18, 5.64, 24.212], [7.439, 8.394, 22.451], [7.414, 6.108, 16.935], [9.178, 4.264, 22.741], [9.18, 2.832, 24.269], [5.734, 9.635, 20.621], [7.677, 7.122, 18.786], [7.245, 5.767, 20.151], [2.179, 4.265, 22.741], [4.17, 0.655, 15.735], [2.186, 8.084, 24.262], [2.02, 8.369, 18.789], [9.186, 0.392, 24.22], [9.214, 3.439, 18.401], [2.178, 7.016, 20.484], [2.18, 2.834, 24.268], [2.186, 9.517, 22.738], [7.438, 0.418, 22.263], [3.934, 5.669, 22.256], [6.895, 8.955, 15.491], [0.431, 1.681, 23.84], [2.187, 0.393, 24.205], [3.589, 7.751, 11.669], [8.87, 7.216, 16.055], [4.488, 1.569, 18.245], [5.716, 3.074, 19.049], [5.683, 4.266, 22.743], [7.429, 3.141, 22.449], [0.43, 6.931, 23.84], [9.156, 4.839, 20.374], [0.131, 2.364, 19.432], [7.43, 5.668, 22.26], [0.559, 5.809, 20.115], [3.913, 4.125, 18.818], [2.166, 9.702, 20.585], [0.428, 0.422, 22.26], [9.221, 10.184, 20.548], [5.689, 9.517, 22.738], [5.844, 8.391, 18.73], [8.531, 8.732, 14.877], [9.639, 2.275, 16.891], [7.054, 9.906, 18.455], [3.664, 7.329, 16.115], [5.197, 3.689, 13.617], [2.336, 2.224, 17.007], [8.716, 7.759, 13.439], [3.961, 8.757, 14.424], [0.555, 0.771, 16.314], [7.025, 3.534, 10.713], [8.098, -0.089, 13.859], [5.521, 6.938, 20.178], [4.64, 7.935, 12.975], [1.802, 8.139, 16.797], [3.983, 9.345, 18.653], [0.265, 7.214, 18.764], [6.087, 8.838, 12.693], [0.422, 6.321, 16.618], [9.494, 6.266, 12.018], [2.254, 5.993, 15.202], [5.833, 0.185, 14.346], [4.931, 6.206, 13.631], [9.01, 3.518, 14.997]]}, "run_times": ["melt and quench of 2 cells with the learned potential PET-MAD, 64 runs (167 atoms): 3,238 to 5,527 s each on 4 vCPUs (AMD EPYC, Intel Xeon).", "r²SCAN relaxation, 128 runs (167 atoms): 131 to 953 s each on 16 vCPUs (AMD EPYC, Intel Xeon).", "HSE06 single point, 4 runs (167 atoms): 482 to 805 s each on 16 vCPUs (AMD EPYC, Intel Xeon)."]}